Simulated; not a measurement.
{"formula": "Sr3Au2P4", "space_group": "C2/m", "property": "optical response and colour of a metal", "method": {"name": "r²SCAN", "program": "dft", "known_error": "In our tests on 21 metals, its reflectance near 633 nm missed the measured one by 4 percentage points in the median, but by 19 to 28 in copper, TiN and AuAl₂, and in an earlier test by 38 in VN."}, "notes": ["The spectrum is that of independent particles, without local fields or spin–orbit coupling. The free electrons' damping isn't calculated, but taken as 0.1 eV. The transitions between bands are smeared by 0.1 eV, and their lifetimes, which would smooth peaks and dips, are left out.", "A reflectance is a flat surface's at normal incidence, and the colour is that of its mirror reflection in daylight. They and ε are means over polarisations. The film is free-standing and has that mean ε, and the sunlight is AM1.5G. The sphere is far smaller than the wavelength, and a value for a range is a mean over photon energy. The dip is the lowest clear local minimum from 390 to 750 nm, and its place is only rough.", "r²SCAN puts the filled d bands of Au too high, so any transitions from them begin too low, in a true metal by some tenths of an eV.", "The lowest plasmon is taken as the first energy at which ε₁ rises through zero with an ε₂ under 2, or under 5 if that zero is sharp. The strongest peak of energy loss can lie far higher. Over 8 eV ε₁ often grazes zero, so the plasmon can be many eV wide, and another zero could have counted. Its energy hasn't been tested against measurement."], "values": {"unscreened_plasma_energy_of_free_electrons_eV": 2.97, "least_unscreened_plasma_energy_over_polarisations_eV": 1.19, "polarisation_of_plasmon_and_onset": "in the direction in which the crystal conducts best", "lowest_plasmon_eV": 13.79, "interband_onset_eV": null, "reflectance_percent": {"450 nm": 36, "550 nm": 37, "633 nm": 40, "650 nm": 41}, "permittivity_at_633_nm": {"ε1": 6.2, "ε2": 13}, "dip_in_reflectance": {"wavelength_nm": 400, "reflectance_percent": 34}, "interband_ε2": {"0.5 eV": 29, "0.75 eV": 13, "1 eV": 8.2, "1.25 eV": 7.8, "1.5 eV": 8.9, "2 eV": 13, "3 eV": 9.9, "5 eV": 6.1}, "colour_CIELAB": {"L*": 68, "a*": 2, "b*": 2, "C*": 3}, "sunlight_absorbed_by_an_opaque_piece_percent": 59, "daylight_through_a_10_nm_film_percent": 37, "width_of_hyperbolic_range_eV": 0.39, "absorption_of_a_small_sphere_in_water_um2_per_um3": {"400 to 700 nm": 15, "700 to 1350 nm": 6.3}, "mean_interband_ε2_from_800_to_2500_nm": 11}, "structure": {"cell": {"a": 11.207, "b": 4.429, "c": 8.255, "beta": 96.87}, "sites": [["Sr", "2a", 0, 0, 0], ["Sr", "4i", 0.3342, 0, 0.3277], ["Au", "4i", 0.388, 0, 0.7237], ["P", "4i", 0.0597, 0, 0.3944], ["P", "4i", 0.2749, 0, 0.9596]], "relaxed_in": "r²SCAN", "starting_structure": "a calculated one from the Alexandria database"}, "ground_state": {"method": "r²SCAN", "program": "dft", "energy_above_hull_meV_per_atom": 111, "magnetic_order": "none"}, "notes_on_the_results": {"notes": ["The free electrons' plasma energy is 2.97 eV (4.1 along b, 2.9 at 32° from c and 1.2 at 39° from a). The plasmon is given for light polarised in the direction in which the crystal conducts best. That polarisation's ε₁ first rises through zero at 1.44 eV, but with an ε₂ of 9.1 that is too damped to count as a plasmon. The lowest zero that is sharp, or has little loss, is the plasmon at 13.79 eV.", "Up to 8 eV, the mean ε₂ of the transitions between bands has a local peak of 13 at 1.8 eV. For light polarised in the direction in which the crystal conducts best, the ε₂ of the transitions between bands is already over 1 at 0.3 eV, the lowest energy that is looked at, so no onset is given. A clear window, in which it stays under 1 just above the plasmon, is looked for only where the plasmon lies under 5 eV.", "At 633 nm, by axis, ε is 3.9 + 13i along b, 4.0 + 8.3i at 36° from a and 11 + 17i at 29° from c. Depending on the polarisation, the reflectance runs from 33 to 46%, a contrast of 13 points.", "The absorption of a small sphere of it in water has no strong, clear peak between 0.5 and 5 eV, but rises to 66 μm² per μm³ by 5 eV. The sphere's plasmon needs ε₁ near −3.5 and a small ε₂.", "From 0.68 eV to 1.07 eV the crystal is hyperbolic: ε₁ is negative for one polarisation and positive for another, and in both larger in size than ε₂. The loss matters least at 0.92 eV, where ε is −24 + 18i along b and 9.3 + 5.5i at 46° from a. Its lower end is set by the positive ε₁, and just beyond it ε is 5.5 + 5.9i at 32° from a. Its upper end is set by the negative ε₁, and just beyond it ε is −13 + 13i along b."]}, "run_times": {"this_property": ["r²SCAN single point with independent-particle optics (9 atoms, 320 k-points, 80-point k-mesh for the optics, 118 bands, k·p interpolation between the k-points): 3.1 min on 4 vCPUs (Intel Xeon)."]}}